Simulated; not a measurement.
{"formula": "Ba2Pd6SnB", "space_group": "R-3m", "property": "plasma frequency and Fermi velocity", "method": {"name": "r²SCAN", "program": "The DFT code and BoltzTraP2 26.3.1", "known_error": "In our tests on 28 metals, its plasma frequencies missed the measured ones by 13% in the median and were mostly too high, most of all in the magnets Fe and FeSn, at 1.7 and 2.6 times the measured."}, "notes": ["BoltzTraP2 interpolated the bands from 786 irreducible k-points. The sums over the Fermi surface are at 300 K, without spin–orbit coupling. The plasma frequency is Drude's, unscreened. All electrons are taken to have one mean free path λ, which isn't calculated. Correlations that make electrons heavier are left out."], "structure": {"cell": {"a": 6.068, "c": 19.337}, "sites": [["Ba", "6c", 0, 0, 0.2758], ["Pd", "18h", 0.1577, 0.8423, 0.1116], ["Sn", "3a", 0, 0, 0], ["B", "3b", 0, 0, 0.5]], "relaxed_in": "r²SCAN", "starting_structure": "a calculated one from the Alexandria database"}, "values": {"plasma_frequency_eV": 2.81, "rms_fermi_velocity_1e5_m_per_s": 3.39, "resistivity_times_mean_free_path_1e-16_ohm_m2": 24.6, "lowest_plasma_frequency_eV": 2.73, "highest_plasma_frequency_eV": 2.85, "resistivity_times_mean_free_path_along_best_axis_1e-16_ohm_m2": 23.8, "resistivity_times_mean_free_path_along_worst_axis_1e-16_ohm_m2": 26.4}, "ground_state": {"method": "r²SCAN", "program": "dft", "energy_above_hull_meV_per_atom": 38, "magnetic_order": "none"}, "notes_on_the_results": {"notes": ["The plasma frequency is 2.85 eV in the ab plane and 2.73 along c, with a root mean square of 2.81. On their own k-mesh, these sums have 0.54 states per eV and atom at the Fermi level.", "The resistivity times λ is 23.8 × 10⁻¹⁶ Ω m² in the ab plane and 26.4 along c, with a harmonic mean of 24.6."]}, "run_times": {"this_property": ["r²SCAN single point with band energies (10 atoms, 245 k-points, bands at 49 k-points): 22 s on 4 vCPUs (AMD EPYC).", "r²SCAN single point with band energies, 6 runs (10 atoms, 245 k-points): from 15 s (bands at 146 k-points) to 26 s (bands at 786 k-points) on 16 vCPUs (AMD EPYC), summing to 2.1 min.", "BoltzTraP2, band interpolation and Boltzmann transport, 4 runs (10 atoms, 5 bands): from 4 s (49 irreducible k-points) to 7 s (786 irreducible k-points) on 4 vCPUs (AMD EPYC), summing to 21 s.", "Together these used 36 vCPU-minutes."]}}